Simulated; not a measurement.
{"formula": "NaYb(CO3)F2", "space_group": "Pnma", "property": "orbital make-up of the electronic states", "method": {"name": "r²SCAN, with Löwdin's projections of the states", "program": "our DFT code", "known_error": "In our tests on 61 crystals, our DFT code and VASP agreed within 0.05 eV on a centre and 1 point on a share nine times in ten, but another choice of orbitals often changes a share by 10 to 60% of itself, and typically moves a centre by 0.1 eV, or by 0.3 for an early metal's d and 0.7 for a metal's p."}, "notes": ["Our DFT code projects the states on free atoms' orbitals, made orthogonal by Löwdin's method, and our own script averages over energy, so counts and shares are approximate.", "A shell's centre is the mean energy of the middle 80% of its filled states, over all its element's atoms, and its marks are the means around their 10% and 90% points. Its count includes its share of the bonds, so a formally empty shell has one too.", "What a shell has below the lowest energy that is counted, as in the 2s bands of N, O and F, is left out, so its count can be short.", "Energies are from the valence-band top, and states are counted down to −12 eV. A shell may have gaps between its marks, so its centre is a mean and needn't be a level. Weight in a distant band can pull a mark far out, and the centre too.", "The shares of the highest filled and the lowest empty state are means over any states that are degenerate with them. Those within 0.3 eV can differ, since a flatter band nearby can outweigh that state.", "The rest of the states lies in shells that aren't named, such as most elements' outer s, or in no orbital, as between the atoms. Most metals' empty p shells aren't projected on, so their neighbours' counts and shares take in part of that weight.", "The d shell of Yb is wide enough to take in part of the neighbours' states, so its weight in the filled states can be too high.", "These states are calculated without spin–orbit coupling, which would split Yb 4f.", "The remaining notes are on the crystal's structure and ground state.", "r²SCAN binds trivalent Yb too weakly, by about 0.6 eV for each Yb atom beyond its usual error, and divalent YbCl₂ by 0.4, in our tests against measurement. It also puts Yb's filled 4f levels too high, which narrows the gap of a compound of divalent Yb or closes it.", "Beside the open 4f shell of trivalent Ce, Eu or Yb, the gap in r²SCAN usually opens at the 4f levels, and was 4 to 8 times too narrow in our tests on five oxides.", "With spin–orbit coupling a gap in r²SCAN is usually too narrow, so it needn't be nearer the real one than the gap without.", "r²SCAN can choose the wrong magnetic order, or give one to a crystal that really has none."], "caution": "The crystal's structure or ground state is in some doubt; see the notes after the results.", "values": {"filled_shells": {"Yb 5d": {"electrons_per_atom": 1.0, "centre_eV": -4.04, "lower_mark_eV": -6.9, "upper_mark_eV": -1.2}, "Yb 4f": {"electrons_per_atom": 13.0, "centre_eV": -1.2, "lower_mark_eV": -2.3, "upper_mark_eV": -0.2}, "C 2p": {"electrons_per_atom": 1.4, "centre_eV": -5.69, "lower_mark_eV": -6.4, "upper_mark_eV": -4.8}, "O 2p": {"electrons_per_atom": 4.8, "centre_eV": -2.86, "lower_mark_eV": -6.9, "upper_mark_eV": -0.5}, "F 2p": {"electrons_per_atom": 5.6, "centre_eV": -3.28, "lower_mark_eV": -4.3, "upper_mark_eV": -2.2}}, "shares_within_0.3_eV_of_the_valence_band_top_percent": {"Yb 4f": 77, "O 2p": 20, "F 2p": 2, "Yb 5d": 1, "the rest": 1}, "shares_within_0.3_eV_of_the_conduction_band_bottom_percent": {"Yb 4f": 93, "O 2p": 5, "F 2p": 1, "the rest": 1}, "shares_of_the_highest_filled_state_percent": {"Yb 4f": 65, "O 2p": 31, "Yb 5d": 1, "F 2p": 1, "the rest": 1}, "shares_of_the_lowest_empty_state_percent": {"Yb 4f": 96, "O 2p": 2, "the rest": 1}, "other_spins_edge_below_the_valence_band_top_eV": 0.14, "other_spins_edge_above_the_conduction_band_bottom_eV": 5.2, "top_and_bottom_have_opposite_spins": false}, "structure": {"cell": {"a": 6.236, "b": 6.88, "c": 9.108}, "sites": [["Na", "4c", 0.1691, 0.25, 0.2176], ["Yb", "4c", 0.0121, 0.25, 0.5757], ["C", "4c", 0.4574, 0.25, 0.5603], ["O", "4c", 0.1586, 0.25, 0.9553], ["O", "4c", 0.3325, 0.25, 0.4481], ["O", "4c", 0.3649, 0.25, 0.6877], ["F", "8d", 0.0441, 0.5593, 0.6307]], "relaxed_in": "r²SCAN", "starting_structure": "a measured one from the Crystallography Open Database"}, "ground_state": {"method": "r²SCAN", "program": "our DFT code", "energy_above_hull_meV_per_atom": 0, "magnetic_order": "ferromagnetic", "kind_of_order_is_decided_in_this_method": false}, "notes_on_the_results": {"notes": ["The remaining notes are on the crystal's structure and ground state.", "The magnetic order is undecided, since the lowest states are too close to rank with confidence.", "The ground state's band edges weren't searched for again with spin–orbit coupling, so its gap with that may be too wide."]}, "run_times": {"this_property": ["Our DFT code, r²SCAN single point with density of states (32 atoms, 100 k-points, 432-point k-mesh for the density of states, spin-polarised): 3.0 min on 16 vCPUs (AMD EPYC)."]}}